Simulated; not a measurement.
{"formula": "YHf3Pd12", "space_group": "P4/mmm", "property": "relaxed structure and formation energy", "method": {"name": "r²SCAN", "program": "dft", "known_error": "On alloys and other crystals with few anions or none in our tests, it missed measured formation enthalpies by 0.05 eV per atom and volumes by 1.5% on average. Its competing phases and elements may have used any of our builds. Put on one zero, their energies agreed within 0.13 meV per atom in nine of ten, but about one magnetic run in fifty ended in another state."}, "notes": ["A learned potential took the relaxation's first steps, and DFT finished it. No distortion of lower symmetry was looked for, except any that an order of spins or orbitals brings, so the crystal may be unstable against one.", "The values with spin–orbit coupling rest on a further run, with no atom moved. All the others leave it out.", "The hull is built from a list of measured and predicted phases of these elements, in the same method. Most of those were relaxed by a learned potential and then loosely by DFT, which in a few left the potential's cell as it was.", "In our tests the cohesive energies of 22 transition metals missed by 0.4 eV per atom on average, and a compound carries its elements' errors in proportion.", "The states at the Fermi level are averaged over about 0.1 eV.", "A label such as Hf1 counts that element's sites, in the structure's order.", "The formation energy is relative to hcp Y (ferromagnetic in r²SCAN, unlike the real metal; the moments lower that metal by about 40 meV per Y atom), hcp Hf and fcc Pd (ferromagnetic in r²SCAN, unlike the real metal; the moments lower that metal by about 10 meV per Pd atom).", "Our list of phases has no other structure of this formula, so none was compared."], "values": {"formation_energy_eV_per_atom": -0.896, "energy_above_hull_meV_per_atom": 0, "cohesive_energy_eV_per_atom": 5.42, "band_gap_eV": 0.0, "states_at_fermi_level_per_eV_per_atom": 0.09, "unenhanced_sommerfeld_coefficient_mJ_per_K2_per_mol_of_atoms": 0.22, "density_g_per_cm3": 12.27, "volume_Å3_per_atom": 16.09, "magnetic_order": "none", "formation_energy_with_spin_orbit_eV_per_atom": -0.894, "band_gap_with_spin_orbit_eV": 0.0, "states_at_fermi_level_with_spin_orbit_per_eV_per_atom": 0.09, "dimensions_of_bonding": 3, "is_polar": false, "nearest_neighbours_Å": {"Hf–Pd": 2.76, "Pd–Pd": 2.8, "Y–Pd": 2.83}, "neighbours": {"Y": "12 Pd (4 at 2.83 and 8 at 2.92 Å) [cuboctahedron]", "Hf1 and Hf2": "12 Pd at 2.76 to 2.85 Å [cuboctahedron]", "Pd1": "4 Y at 2.83 Å and 8 Pd at 2.92 Å [cuboctahedron]", "Pd2, Pd3 and Pd5": "8 Pd at 2.80 to 2.83 Å and 4 Hf at 2.81 to 2.85 Å [cuboctahedron]", "Pd4": "2 Hf at 2.76 Å, 8 Pd (2 at 2.80, 4 at 2.83 and 2 at 2.92 Å) and 2 Y at 2.92 Å [cuboctahedron]"}, "shortest_distances_of_other_pairs_Å": {"Hf–Hf": 3.99}, "lowest_mixture_of_other_formulas": [{"formula": "YHf2Pd9", "space_group": "P4/mmm", "share_of_atoms": 0.75, "formation_energy_eV_per_atom": -0.899, "structure_is_from": "Alexandria"}, {"formula": "HfPd3", "space_group": "P6_3/mmc", "share_of_atoms": 0.25, "formation_energy_eV_per_atom": -0.881, "structure_is_from": "the Materials Project"}], "energy_above_that_mixture_meV_per_atom": -2}, "structure": {"cell": {"a": 4.005, "c": 16.049}, "sites": [["Y", "1a", 0, 0, 0], ["Hf", "1b", 0, 0, 0.5], ["Hf", "2g", 0, 0, 0.2511], ["Pd", "1c", 0.5, 0.5, 0], ["Pd", "1d", 0.5, 0.5, 0.5], ["Pd", "2h", 0.5, 0.5, 0.2551], ["Pd", "4i", 0, 0.5, 0.1327], ["Pd", "4i", 0, 0.5, 0.3774]], "relaxed_in": "r²SCAN", "before_relaxation": {"source": "a guess, made by putting other elements into another crystal's structure, and relaxing or resizing it with learned potentials", "space_group": "P4/mmm", "cell": {"a": 4.004, "c": 16.04}, "sites": [["Y", "1a", 0, 0, 0], ["Hf", "1b", 0, 0, 0.5], ["Hf", "2g", 0, 0, 0.2527], ["Pd", "1c", 0.5, 0.5, 0], ["Pd", "1d", 0.5, 0.5, 0.5], ["Pd", "2h", 0.5, 0.5, 0.2547], ["Pd", "4i", 0, 0.5, 0.1326], ["Pd", "4i", 0, 0.5, 0.3774]]}}, "notes_on_the_results": {"notes": ["The relaxed crystal is itself among the listed phases, one built by analogy with a form of TbHf₃Pd₁₂.", "No lower state came from starting with parallel spins."]}, "run_times": {"relaxation_and_ground_state": ["The learned potential PET-MAD, first guess at the structure, which DFT may not use (16 atoms): 12 s on 4 vCPUs (Intel Xeon).", "r²SCAN single point, 2 runs (16 atoms): 18 s (32 k-points, spin-polarised) and 25 s (243 k-points, light settings) on 4 vCPUs (Intel Xeon).", "r²SCAN single point, 3 runs (16 atoms): from 13 s (243 k-points, spin-polarised, light settings) to 37 s (864 k-points) on 16 vCPUs (Intel Xeon), summing to 66 s.", "r²SCAN relaxation, 2 runs (16 atoms, 4 steps): 15 s (243 k-points) and 45 s (864 k-points) on 16 vCPUs (Intel Xeon).", "r²SCAN single point with band energies (16 atoms, 196 k-points, bands at 103 k-points): 12 s on 16 vCPUs (AMD EPYC).", "r²SCAN single point with density of states (16 atoms, 98 k-points, 784-point k-mesh for the density of states): 27 s on 16 vCPUs (Intel Xeon).", "r²SCAN+SOC single point with density of states (16 atoms, 98 k-points, 784-point k-mesh for the density of states): 51 s on 16 vCPUs (Intel Xeon).", "Together these used 61 vCPU-minutes."]}}